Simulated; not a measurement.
{"formula": "CaPd3B", "space_group": "P2_1/m", "property": "optical response and colour of a metal", "method": {"name": "r²SCAN", "program": "dft", "known_error": "In our tests on 21 metals, its reflectance near 633 nm missed the measured one by 4 percentage points in the median, but by 19 to 28 in copper, TiN and AuAl₂, and in an earlier test by 38 in VN."}, "notes": ["The spectrum is that of independent particles, without local fields or spin–orbit coupling. The free electrons' damping isn't calculated, but taken as 0.1 eV. The transitions between bands are smeared by 0.1 eV, and their lifetimes, which would smooth peaks and dips, are left out.", "A reflectance is a flat surface's at normal incidence, and the colour is that of its mirror reflection in daylight. They and ε are means over polarisations. The film is free-standing and has that mean ε, and the sunlight is AM1.5G. The sphere is far smaller than the wavelength, and a value for a range is a mean over photon energy.", "The lowest plasmon is taken as the first energy at which ε₁ rises through zero with an ε₂ under 2, or under 5 if that zero is sharp."], "values": {"unscreened_plasma_energy_of_free_electrons_eV": 3.85, "least_unscreened_plasma_energy_over_polarisations_eV": 2.97, "polarisation_of_plasmon_and_onset": "in the direction in which the crystal conducts best", "lowest_plasmon_eV": null, "interband_onset_eV": null, "reflectance_percent": {"450 nm": 50, "550 nm": 49, "633 nm": 52, "650 nm": 52}, "permittivity_at_633_nm": {"ε1": 2.6, "ε2": 16}, "interband_ε2": {"0.5 eV": 22, "0.75 eV": 30, "1 eV": 31, "1.25 eV": 28, "1.5 eV": 20, "2 eV": 16, "3 eV": 11, "5 eV": 5.1}, "colour_CIELAB": {"L*": 76, "a*": 0, "b*": 0, "C*": 0}, "sunlight_absorbed_by_an_opaque_piece_percent": 45, "daylight_through_a_10_nm_film_percent": 26, "width_of_hyperbolic_range_eV": 0.0, "absorption_of_a_small_sphere_in_water_um2_per_um3": {"400 to 700 nm": 19, "700 to 1350 nm": 5.8}, "mean_interband_ε2_from_800_to_2500_nm": 27}, "structure": {"cell": {"a": 5.286, "b": 5.981, "c": 5.521, "beta": 116.77}, "sites": [["Ca", "2e", 0.2288, 0.25, 0.2361], ["Pd", "2e", 0.7644, 0.25, 0.7025], ["Pd", "4f", 0.2596, 0.0049, 0.7475], ["B", "2e", 0.5748, 0.25, 0.9566]], "relaxed_in": "r²SCAN", "starting_structure": "a calculated one from the Open Quantum Materials Database"}, "ground_state": {"method": "r²SCAN", "program": "dft", "energy_above_hull_meV_per_atom": 70, "magnetic_order": "none"}, "notes_on_the_results": {"notes": ["The free electrons' plasma energy is 3.85 eV (4.3 at 31° from a, 4.2 along b and 3.0 at 57° from c). The plasmon is given for light polarised in the direction in which the crystal conducts best. That polarisation's ε₁ first rises through zero at 0.66 eV, but with an ε₂ of 25 that is too damped to count as a plasmon. That polarisation has no plasmon up to 24 eV.", "Up to 8 eV, the mean ε₂ of the transitions between bands has a local peak of 35 at 0.9 eV. For light polarised in the direction in which the crystal conducts best, the ε₂ of the transitions between bands is already over 1 at 0.3 eV, the lowest energy that is looked at, so no onset is given.", "At 633 nm, by axis, ε is −6.5 + 9.6i at 24° from c, 5.6 + 15i along b and 8.7 + 23i at 51° from a. Depending on the polarisation, the reflectance runs from 44 to 59%, a contrast of 16 points by the unrounded values.", "The absorption of a small sphere of it in water has no strong, clear peak between 0.5 and 5 eV, but rises to 78 μm² per μm³ by 5 eV. The sphere's plasmon needs ε₁ near −3.5 and a small ε₂.", "From 5.07 eV to 7.43 eV, ε₁ is negative for one polarisation and positive for another, and that is the widest of several such stretches. But to count as hyperbolic it has to be larger in size than ε₂ in both, and no such range is 0.05 eV wide. Within that stretch it comes nearest at 6.35 eV, where ε is −1.1 + 4.4i along b and 0.89 + 3.6i at 27° from a."]}, "run_times": {"this_property": ["r²SCAN single point with independent-particle optics (10 atoms, 384 k-points, 156 bands, k·p interpolation between the k-points): 3.5 min on 4 vCPUs (AMD EPYC)."]}}